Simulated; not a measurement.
{"formula": "LaTi0.25Rh0.75O3", "space_group": "Pnma", "property": "random alloy", "of": {"alloy": "LaTi1-xRhxO3", "x": 0.75}, "method": {"name": "r²SCAN+U (U = 1.4 eV on Ti) on a special quasirandom cell of 80 atoms, at 0 K and without the entropy of mixing; the gap is HSE06's without spin–orbit coupling, from that cell's highest filled level to its lowest empty one", "program": "The DFT code, and icet 4.0 for the arrangement", "known_error": "We have no test on such magnets, and in our tests on 44 magnetic insulators of 3d metals HSE06 missed the measured gap by 0.7 eV on average."}, "notes": ["The gap is that of one small arrangement, whose outermost levels may lie on a few atoms, so it can differ in a larger cell.", "In our tests two codes' mixing energies differed by up to 1.3 meV per atom, which here would be 0.03 eV in the interaction parameter.", "HSE06 can hold up the moments of an open d shell, and open a false gap in a compound that is really a metal, or make a real gap far too wide.", "r²SCAN+U can choose the wrong magnetic order for an end member, or give one to a crystal that really has none.", "Spin–orbit coupling is left out, though it is strong on Rh, and can change or remove the moments, and with them the order and any gap.", "The cell holds only 4 Ti atoms, so it is a rough stand-in for a random alloy.", "The distances are means over each shared site's 6 nearest atoms.", "The formation energy is relative to double hcp La, fcc Rh, Ti's fitted energy and O₂'s fitted energy."], "caution": "Some of these results are doubtful; see the notes after them.", "structure": {"cell": {"a": 5.761, "b": 7.85, "c": 5.573}, "sites": [["La", "4c", 0.0556, 0.25, 0.4874], [{"Ti": 0.25, "Rh": 0.75}, "4a", 0, 0, 0], ["O", "4c", 0.4753, 0.25, 0.5912], ["O", "8d", 0.2046, 0.5469, 0.7]], "relaxed_in": "r²SCAN+U", "starting_structure": "one between the relaxed LaTiO3 and LaRhO3, both begun in the structure of LaTiO3, which is a measured one from the Crystallography Open Database"}, "values": {"band_gap_eV": 1.12, "mixing_energy_meV_per_atom": -25.2, "interaction_parameter_eV_per_shared_site": -0.673, "formation_energy_eV_per_atom": -2.778, "net_spin_moment_μB_per_atom": 0.0, "mean_sizes_of_spin_moments_in_atomic_spheres_μB": {"Rh": 0.24}, "density_g_per_cm3": 7.28, "volume_Å3_per_atom": 12.59, "volume_above_vegards_law_percent": 0.4, "mean_nearest_neighbour_distances_Å": {"Ti–O": 1.97, "Rh–O": 2.09}}, "ground_state": {"method": "r²SCAN+U", "program": "dft", "energy_above_hull_meV_per_atom": 41}, "notes_on_the_results": {"notes": ["Among measured and predicted phases the hull is of LaRhO3 (Pnma), La2Ti2O7 (P2_1), La2TiO5 (Pnma) and Rh, and lies 66 meV per atom below the end members in this structure, from which the mixing energy is taken.", "The cell's spins were started in the antiferromagnetic order that was found for LaTiO3, with its ions' orbitals filled as in the end members. No other start was tried, so a lower state may exist, and a real alloy's spins may be disordered. The mixing energy is taken from each end member's own lowest state, which for LaRhO3 has no moments.", "A U can give moments to a compound with one d electron that really has none, as it does the metal SrVO₃, and VO₂, whose ions really pair. An end member here has similarly small moments, so the alloy's values may share that doubt.", "The structure is the supercell's average, in LaTiO3's symmetry, and the atoms lie up to 0.26 Å from its sites. A learned potential took the relaxation's first steps, and DFT finished it."]}, "run_times": {"this_property": ["r²SCAN+U single point, 11 runs (20 atoms): from 8 s (72 k-points, light settings) to 18 s (90 k-points, spin-polarised, light settings) on 4 vCPUs (AMD EPYC), summing to 2.7 min.", "r²SCAN+U single point, 21 runs (spin-polarised): from 9 s (20 atoms, 72 k-points, light settings) to 8.5 min (80 atoms, 48 k-points) on 16 vCPUs (AMD EPYC), summing to 15 min.", "r²SCAN+U search for the lowest filling of the orbitals, 2 runs (20 atoms, 18 k-points, spin-polarised, light settings): 11 to 94 s each on 4 vCPUs (AMD EPYC).", "r²SCAN+U relaxation, 4 runs (spin-polarised): from 22 s (20 atoms, 36 k-points, 8 steps) to 9.5 min (80 atoms, 3×3×3 k-mesh, 6 steps) on 16 vCPUs (AMD EPYC), summing to 11 min.", "r²SCAN+U single point with band energies, 5 runs (spin-polarised): from 21 s (20 atoms, 150 k-points, bands at 43 k-points) to 20 min (80 atoms, 48 k-points, bands at 120 k-points) on 16 vCPUs (AMD EPYC), summing to 47 min.", "The learned potential PET-MAD, first guess at the structure, which DFT may not use (20 atoms): 12 s on 4 vCPUs (AMD EPYC).", "r²SCAN single point, 3 runs (20 atoms): from 19 s (36 k-points, spin-polarised) to 31 s (192 k-points) on 4 vCPUs (AMD EPYC), summing to 75 s.", "r²SCAN relaxation (20 atoms, 72 k-points, 5 steps): 11 s on 16 vCPUs (AMD EPYC).", "r²SCAN single point with band energies (20 atoms, 150 k-points, bands at 116 k-points): 26 s on 16 vCPUs (AMD EPYC).", "r²SCAN single point with band energies (20 atoms, 150 k-points, bands at 5 k-points): 30 s on 4 vCPUs (AMD EPYC).", "The learned potential PET-OMat, relaxations of the shaken end members, with the choice of their supercell (80 atoms): 28 s on 4 vCPUs (Intel Xeon).", "icet and the learned potential PET-OMat, search for a special quasirandom structure, and its relaxation to start DFT from (80 atoms): 51 s on 4 vCPUs (AMD EPYC).", "r²SCAN+U relaxation, unconverged, 2 runs (80 atoms, 3×3×3 k-mesh, spin-polarised, 6 steps): 14 to 18 min each on 16 vCPUs (AMD EPYC).", "HSE06 single point with band energies (80 atoms, 8 k-points, bands at 3 k-points, spin-polarised): 8.4 min on 32 vCPUs (AMD EPYC).", "Together these used 33 vCPU-hours.", "Its runs, timed or not, include those on its pure end members."]}}